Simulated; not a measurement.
{"material": "amorphous Tb₀.₈B₀.₂O₁.₅ on 4H-SiC", "family": "amorphous insulators on GaN and silicon carbide", "design": {"channel": "4H-SiC", "host": "Tb", "guest": "B", "share": 0.2, "nitrogen": 0}, "what": "one cell of amorphous Tb₀.₈B₀.₂O₁.₅", "formula": "Tb32B8O60", "method": "Quenched from the melt with the learned potential PET-MAD, which also gave the vibrations, and relaxed with its cell in r²SCAN (our DFT code). The gap with vibrations is from one snapshot, so its difference from the gap at rest is noisy. A gap is at Γ. It passes over one filled level for every 20 anions, and up to as many empty ones that are spread over fewer than ten atoms. The optical permittivity is from r²SCAN in VASP.", "check_against_measurements": {"summary": "Barriers for holes were compared with 18 photoemission values from three groups, mostly of simple oxides on GaN. A change of insulator within one group's values was 0.63 eV off, against 1.03 eV for predicting no change, but among the metal oxides alone it was hardly better than predicting no change. Barriers for electrons failed the same check (1.6 eV off, no better than no change), and oxynitrides, the interface's own dipole and the other properties are unchecked.", "properties": {"barrier for holes": {"bar": "missed, with an error in a change of 0.63 eV, where 0.5 was allowed and predicting no change gives 1.03", "least_change_taken_as_resolved": "0.65 eV"}}, "failed": {"barrier for electrons": "an error in a change of 1.63 eV, against a bar of 0.50 and 1.60 for predicting no change"}}, "known_limit": "Against 12 measured cases on GaN and SiC, ten of this method's conduction edges were within about 0.8 eV, as often high as low. MgO's was about 3 eV too low, and that of an oxide of Al and Ti 1.5 eV too high. So a change in the barrier for electrons between insulators was no better than predicting none. Where our DFT code holds a lanthanide's 4f shell in the core, it uses pslibrary's PAW files with an added f projector. That projector was set by agreement with VASP, so a repeat in VASP isn't wholly independent.", "caveats": ["The learned potential treated Tb as Y. DFT has Tb with its 4f shell in the core, so the edges leave out any 4f levels.", "By our own rule, a cell is partly crystallised if its cations' strongest Bragg peak is over half a perfect crystal's. Glassy ones have 0.15 to 0.4 of it, and some lie between.", "The hybrid's gaps of these glasses can miss those of real films by about 2 eV either way. Silica's is 9.9 eV against a measured 8.9 (Afanas'ev and Stesmans, 2000), and MgO's barriers on GaN are 2.3 eV for holes and 0.1 for electrons, against a measured 1.2 and 2.8 (Supardan and colleagues, 2019)."], "quench_ps": 13.8, "partly_crystallised": false, "density_g_cm3": 7.419, "optical_permittivity_zz": 3.596, "gap_ev": {"r2scan": 4.266, "hse06": 5.293, "dielectric_dependent_pbe0": 6.29, "dielectric_dependent_pbe0_with_vibrations": 6.19}, "cations": {"B": {"anions_around": 3.125, "median_bond_angstrom": 1.378}, "Tb": {"anions_around": 6.75, "median_bond_angstrom": 2.326}}, "largest_force_left_ev_angstrom": 0.039, "structure_from_learned_potential": {"lattice_angstrom": [[11.145, 0.0, 0.0], [0.0, 11.145, 0.0], [0.0, 0.0, 11.145]], "sites_fractional": [["O", 0.966, 0.663, 0.5918], ["Tb", 0.3448, 0.4359, 0.5538], ["Tb", 0.6889, 0.9188, 0.9644], ["O", 0.5262, 0.798, 0.5453], ["B", 0.1076, 0.6146, 0.2714], ["O", 0.5948, 0.2629, 0.2426], ["Tb", 0.6019, 0.626, 0.4344], ["B", 0.423, 0.9562, 0.8736], ["O", 0.4776, 0.3569, 0.6999], ["Tb", 0.2246, 0.9707, 0.738], ["Tb", 0.0254, 0.8404, 0.5147], ["O", 0.3933, 0.2703, 0.4382], ["O", 0.3749, 0.7863, 0.306], ["O", 0.7843, 0.7748, 0.0683], ["O", 0.5678, 0.5173, 0.1778], ["Tb", 0.3334, 0.7929, 0.4982], ["O", 0.486, 0.0247, 0.4069], ["O", 0.998, 0.4556, 0.8016], ["Tb", 0.8535, 0.0678, 0.7383], ["O", 0.536, 0.5583, 0.8595], ["O", 0.3476, 0.9908, 0.5659], ["Tb", 0.6872, 0.9292, 0.4753], ["O", 0.024, 0.9083, 0.1314], ["O", 0.9513, 0.201, 0.8556], ["O", 0.7102, 0.2513, 0.6445], ["O", 0.8953, 0.9466, 0.9001], ["O", 0.8155, 0.9001, 0.6294], ["O", 0.9978, 0.4427, 0.0522], ["O", 0.0936, 0.4939, 0.294], ["Tb", 0.1868, 0.8553, 0.2307], ["Tb", 0.853, 0.357, 0.9316], ["Tb", 0.5046, 0.7134, 0.7319], ["O", 0.1788, 0.9157, 0.4073], ["O", 0.4036, 0.5376, 0.3807], ["O", 0.3528, 0.6244, 0.6282], ["O", 0.6688, 0.331, 0.8876], ["Tb", 0.0165, 0.0781, 0.0074], ["O", 0.8111, 0.5462, 0.835], ["Tb", 0.8085, 0.7237, 0.7082], ["Tb", 0.5941, 0.2243, 0.4579], ["O", 0.4609, 0.2391, 0.9737], ["O", 0.6628, 0.62, 0.6254], ["O", 0.0479, 0.0203, 0.6183], ["Tb", 0.5451, 0.1827, 0.7771], ["B", 0.4597, 0.023, 0.5314], ["O", 0.0063, 0.178, 0.1918], ["Tb", 0.966, 0.7881, 0.9961], ["Tb", 0.6495, 0.6284, 0.0123], ["B", 0.8235, 0.2906, 0.6023], ["O", 0.7985, 0.5869, 0.3594], ["Tb", 0.8455, 0.7594, 0.2642], ["Tb", 0.7238, 0.4259, 0.2621], ["O", 0.666, 0.769, 0.8401], ["Tb", 0.3942, 0.6287, 0.1924], ["O", 0.2511, 0.4535, 0.8042], ["O", 0.3327, 0.4574, 0.0966], ["Tb", 0.1609, 0.3688, 0.1401], ["Tb", 0.5092, 0.9045, 0.209], ["O", 0.385, 0.0646, 0.8209], ["O", 0.8014, 0.5056, 0.0862], ["O", 0.6165, 0.4201, 0.4338], ["O", 0.9068, 0.2039, 0.5823], ["Tb", 0.6336, 0.191, 0.0641], ["Tb", 0.2892, 0.1087, 0.367], ["O", 0.841, 0.4104, 0.5917], ["O", 0.881, 0.3026, 0.3044], ["B", 0.9238, 0.5312, 0.0944], ["O", 0.1797, 0.7994, 0.6421], ["Tb", 0.4348, 0.3692, 0.264], ["B", 0.9347, 0.5554, 0.8243], ["Tb", 0.4087, 0.4216, 0.9089], ["B", 0.9056, 0.2481, 0.1967], ["Tb", 0.124, 0.3045, 0.7989], ["Tb", 0.316, 0.1139, 0.029], ["O", 0.1712, 0.995, 0.9294], ["O", 0.1926, 0.6581, 0.1916], ["O", 0.168, 0.2427, 0.9813], ["O", 0.6577, 0.7985, 0.3288], ["Tb", 0.9738, 0.5124, 0.4667], ["O", 0.3905, 0.8546, 0.8133], ["O", 0.9871, 0.6671, 0.8339], ["Tb", 0.9269, 0.1138, 0.3964], ["O", 0.8256, 0.2511, 0.1013], ["O", 0.4774, 0.9681, 0.9819], ["O", 0.6916, 0.0843, 0.8596], ["O", 0.7383, 0.1055, 0.4191], ["B", 0.1128, 0.1222, 0.5812], ["O", 0.3207, 0.9983, 0.1916], ["O", 0.5146, 0.7466, 0.0905], ["O", 0.2883, 0.2376, 0.2135], ["O", 0.5488, 0.0686, 0.6028], ["Tb", 0.6591, 0.4438, 0.7127], ["O", 0.1477, 0.4717, 0.5643], ["O", 0.0489, 0.697, 0.349], ["Tb", 0.1562, 0.6074, 0.7018], ["O", 0.1841, 0.1712, 0.6696], ["O", 0.6565, 0.0146, 0.1323], ["O", 0.889, 0.9125, 0.3874], ["O", 0.1179, 0.1565, 0.4638], ["O", 0.9629, 0.6384, 0.1333]]}, "structure_after_r2scan": {"lattice_angstrom": [[11.207, -0.135, 0.197], [-0.135, 11.353, 0.076], [0.197, 0.076, 10.792]], "sites_fractional": [["O", 0.9686, 0.6623, 0.5859], ["Tb", 0.3452, 0.4334, 0.5546], ["Tb", 0.6997, 0.9129, 0.969], ["O", 0.5239, 0.8039, 0.5469], ["B", 0.0876, 0.6281, 0.2258], ["O", 0.5959, 0.2659, 0.2568], ["Tb", 0.5959, 0.6352, 0.4301], ["B", 0.4246, 0.953, 0.8838], ["O", 0.4799, 0.3443, 0.6984], ["Tb", 0.2229, 0.9662, 0.7488], ["Tb", 0.0252, 0.843, 0.5155], ["O", 0.3929, 0.2679, 0.4397], ["O", 0.3662, 0.7761, 0.3055], ["O", 0.8021, 0.7666, 0.0574], ["O", 0.5664, 0.5088, 0.1691], ["Tb", 0.3317, 0.7958, 0.5041], ["O", 0.4903, 0.0223, 0.4109], ["O", 0.9975, 0.4598, 0.7929], ["Tb", 0.8539, 0.0704, 0.7364], ["O", 0.5344, 0.5541, 0.8544], ["O", 0.3495, 0.9888, 0.5761], ["Tb", 0.6886, 0.9359, 0.4748], ["O", 0.0065, 0.9102, 0.1483], ["O", 0.9475, 0.2035, 0.8604], ["O", 0.7189, 0.248, 0.6486], ["O", 0.902, 0.948, 0.8985], ["O", 0.81, 0.9021, 0.6342], ["O", 0.9997, 0.4404, 0.0459], ["O", 0.1008, 0.5107, 0.2713], ["Tb", 0.1842, 0.8582, 0.2261], ["Tb", 0.8446, 0.3579, 0.9255], ["Tb", 0.5014, 0.7146, 0.737], ["O", 0.1839, 0.9149, 0.4131], ["O", 0.4022, 0.5264, 0.3696], ["O", 0.3529, 0.6254, 0.6231], ["O", 0.6604, 0.334, 0.8867], ["Tb", 0.0108, 0.0805, 0.0123], ["O", 0.8073, 0.5415, 0.8236], ["Tb", 0.8068, 0.7241, 0.7072], ["Tb", 0.5905, 0.2285, 0.4675], ["O", 0.4633, 0.2345, 0.9899], ["O", 0.6611, 0.6298, 0.6209], ["O", 0.0447, 0.0155, 0.6304], ["Tb", 0.5513, 0.1799, 0.7881], ["B", 0.4634, 0.0189, 0.5395], ["O", 0.9947, 0.1883, 0.1922], ["Tb", 0.9899, 0.7982, 0.9886], ["Tb", 0.6546, 0.622, 0.0074], ["B", 0.8309, 0.2904, 0.5995], ["O", 0.7914, 0.5961, 0.3546], ["Tb", 0.8503, 0.7715, 0.259], ["Tb", 0.7203, 0.4324, 0.2679], ["O", 0.6622, 0.7668, 0.8435], ["Tb", 0.3816, 0.6235, 0.1843], ["O", 0.257, 0.4454, 0.7895], ["O", 0.3243, 0.4503, 0.0921], ["Tb", 0.1529, 0.3611, 0.1445], ["Tb", 0.5082, 0.8971, 0.2105], ["O", 0.383, 0.06, 0.8341], ["O", 0.8091, 0.5106, 0.0835], ["O", 0.6157, 0.4274, 0.4617], ["O", 0.9174, 0.2087, 0.5835], ["Tb", 0.6357, 0.182, 0.0758], ["Tb", 0.2947, 0.1021, 0.3758], ["O", 0.8456, 0.4079, 0.5801], ["O", 0.8914, 0.3298, 0.3057], ["B", 0.9306, 0.5276, 0.0914], ["O", 0.1759, 0.7979, 0.6535], ["Tb", 0.4296, 0.3623, 0.2537], ["B", 0.9304, 0.5547, 0.8166], ["Tb", 0.4123, 0.4122, 0.9028], ["B", 0.9009, 0.2655, 0.2004], ["Tb", 0.1188, 0.3051, 0.7923], ["Tb", 0.3124, 0.113, 0.036], ["O", 0.1617, 0.9744, 0.9502], ["O", 0.1853, 0.6794, 0.1481], ["O", 0.1654, 0.2332, 0.9766], ["O", 0.6596, 0.8038, 0.327], ["Tb", 0.9798, 0.5192, 0.4504], ["O", 0.3879, 0.8538, 0.825], ["O", 0.9815, 0.6639, 0.835], ["Tb", 0.9298, 0.1168, 0.3923], ["O", 0.8161, 0.2644, 0.1109], ["O", 0.4861, 0.965, 0.9894], ["O", 0.6983, 0.0879, 0.8746], ["O", 0.7419, 0.1165, 0.4228], ["B", 0.1115, 0.1146, 0.5873], ["O", 0.3282, 0.9972, 0.1991], ["O", 0.5228, 0.7401, 0.0937], ["O", 0.2783, 0.2294, 0.2153], ["O", 0.551, 0.0648, 0.6116], ["Tb", 0.6582, 0.4443, 0.6904], ["O", 0.1473, 0.4725, 0.5535], ["O", 0.0476, 0.7088, 0.3295], ["Tb", 0.1533, 0.6016, 0.6989], ["O", 0.1838, 0.1636, 0.6745], ["O", 0.6669, 0.008, 0.1431], ["O", 0.888, 0.9215, 0.3929], ["O", 0.1183, 0.1463, 0.4652], ["O", 0.9757, 0.6313, 0.1393]]}, "run_times": ["r²SCAN and HSE06 on the channel's crystal in our DFT code (8 atoms): 8 s on 16 vCPUs (Intel Xeon).", "melt, quench and vibrations of the glass with PET-MAD, 6 runs (100 atoms): 1,141 to 2,041 s each on 4 vCPUs (AMD EPYC, Intel Xeon).", "r²SCAN relaxation of the glass in our DFT code, 6 runs (100 atoms): 145 to 652 s each on 16 vCPUs (AMD EPYC).", "levels of the glass in our DFT code, once with HSE06 and twice with dielectric-dependent PBE0, 6 runs (100 atoms): 186 to 471 s each on 16 vCPUs (AMD EPYC, Intel Xeon).", "melt and quench of the insulator on the channel with PET-MAD, 10 runs (280 atoms): 829 to 5,136 s each on 16 vCPUs (AMD EPYC, Intel Xeon).", "r²SCAN relaxation of the stack in our DFT code, 10 runs (376 atoms): 219 to 445 s each on 16 vCPUs (AMD EPYC)."]}